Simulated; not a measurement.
{"formula": "MoCrMn", "space_group": "Imma", "property": "Bader charges", "method": {"name": "r²SCAN, with Bader's analysis of the density", "program": "our DFT code", "known_error": "In our tests on over 100 crystals, our DFT code's and VASP's mean charges of an element differed by 0.01 e in the median, and by about 0.3 e at most, in perchlorates, where our DFT code's match a calculation with all the electrons."}, "notes": ["A Bader charge is not an oxidation state: in a salt it's usually smaller, and in an alloy it also counts how the atoms share the space.", "Our own script averages the atoms' charges, and gives any maximum of the density on a bond between two like atoms of a non-metal or metalloid to those atoms.", "Electrons between the atoms, as in an electride, count as an atom's unless the density has a maximum there.", "The remaining notes are on the crystal's structure and ground state.", "r²SCAN puts the magnetic metals Cr, Fe and Co too low in energy beside many of their compounds, so one that has been made can seem unstable, most of all where that element is among its competing phases.", "r²SCAN can give a metal moments that are too large, or that the real one lacks, and can choose the wrong order."], "caution": "The crystal's structure or ground state is in some doubt; see the notes after the results.", "structure": {"cell": {"a": 4.721, "b": 4.929, "c": 6.713}, "sites": [["Mo", "4e", 0, 0.25, 0.626], ["Cr", "4c", 0.25, 0.25, 0.25], ["Mn", "4a", 0, 0, 0]], "relaxed_in": "r²SCAN", "starting_structure": "a calculated one from the Alexandria database"}, "values": {"mean_charges_e": {"Mo": 0.16, "Cr": 0.07, "Mn": -0.23}, "mean_basin_volumes_Å3": {"Mo": 15.8, "Cr": 11.3, "Mn": 11.9}}, "ground_state": {"method": "r²SCAN", "program": "our DFT code", "energy_above_hull_meV_per_atom": 226, "magnetic_order": "ferrimagnetic", "kind_of_order_is_decided_in_this_method": false}, "notes_on_the_results": {"notes": ["The remaining notes are on the crystal's structure and ground state.", "The magnetic order is undecided, since the lowest states are too close to rank with confidence."]}, "run_times": {"this_property": ["Our DFT code, r²SCAN single point with Bader charges (6 atoms, 1,152 k-points, spin-polarised): 2.7 min on 4 vCPUs (Intel Xeon)."]}}